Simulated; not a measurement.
{"material": "YB₁₂ on AlN(0001)", "family": "contacts to nitride semiconductors", "design": {"semiconductor": "AlN", "face": "(0001)", "contact": "YB12"}, "name": "YB₁₂ on AlN(0001)", "semiconductor": "AlN", "semiconductor_face": "(0001)", "contact": "YB12", "contact_structure": "relaxed from COD 2310102", "contact_space_group": "Fm-3m", "spin": "none, so any magnetic order is left out", "terminating_element": null, "segregated_element": null, "method": "Periodic cells of alternating semiconductor and contact, each with two interfaces and its own orientation of the contact, which takes the strain. The learned potential PET-MAD chose each cell's endings and arrangement. Our DFT code then relaxed all but the semiconductor's middle in r²SCAN (PAW, 480 eV). A barrier joins r²SCAN's Fermi level to the bulk's HSE06 band edges through the electrostatic potential in that middle, with spin–orbit coupling in the valence edge. It is the named face's, and the interface energy is the mean of that face's and the opposite one's. The interface energy is against the bulk semiconductor and the strained contact, whose strain energy is the learned potential's, at the chemical potentials given, which are in the middle of any range that is left free, and against the pure element for any added atoms. That with no reservoir has each cell at the potentials that favour it least, of those that the two crystals allow. A relaxation has settled once its forces are under 0.12 eV/Å and the next step promises under 0.03 eV, or once they are under 0.35 eV/Å and two steps have gained under 0.03 eV.", "check_against_measurements": {"summary": "This method failed its comparison with measurements on such contacts. Against published electron barriers of 13 contacts on GaN and AlN, it was 1.16 eV off (root mean square), though studies of n-type and p-type layers differ by more than that among themselves. Within one study, the difference between two contacts was 1.00 eV off, which is worse than the 0.42 eV of predicting none. AlGaN₂, BN, most compounds and interface energies are unchecked. That comparison came before the search was made to favour stoichiometric faces, and a rerun of most of its cases was still worse than predicting none. The calculated gaps of GaN and AlN are 3.15 and 5.61 eV, against a measured 3.43 (Liu et al., MRS Proceedings) and 6.02 (Physical Review B 82, 075208, 2010). So these values are this method's, and aren't known to be a real contact's.", "properties": {}}, "notes": ["with one cell, the barrier is that of the arrangement found, and another search could give a different one", "on this polar face the barrier is rough, as the potential's slope in the semiconductor's middle is followed in a straight line to the face", "every interface is clean and at 0 K; the search lets the outer 3 to 4 Å of each crystal mix, which for a reactive metal can take up most or all of the contact, as that may be only 11 Å thick", "the search is short and can miss the lowest arrangement, and the barriers have no image lowering or band bending", "the k-mesh is shifted to leave out the zone's centre, so states at a band's very edge aren't sampled; a negative barrier means that the Fermi level lies in the band, and its size is rough", "VASP supplied the band edges' small steps from the k-mesh to the true extrema, and the spin–orbit shift", "in choosing the cells, any more or less N than a stoichiometric face has was priced at whichever end of the semiconductor's range of chemical potentials favours it least", "the search could add or remove outer atoms, so the element that meets the contact needn't be the one that usually ends this face"], "electron_barrier_eV": 4.04, "hole_barrier_eV": 1.57, "hse06_band_gap_eV": 5.61, "interface_energy_J_per_m2": 1.96, "interface_energy_with_no_reservoir_J_per_m2": 2.37, "values_are": "means over the cells", "cells_without_a_result": 0, "barrier_standard_error_eV": 0.27, "barrier_standard_error_is": "from the 0.27 eV by which such a contact's cells usually scatter", "chemical_potentials_against_the_elements_eV": {"Al": -1.63, "N": -1.63, "Y": -1.74, "B": -0.14}, "cells": [{"contact_face": "(111)", "contact_strains_percent": [1.6, 1.6], "area_angstrom2": 25.1, "formula": "Al27B45N27Y3", "electron_barrier_eV": 4.04, "hole_barrier_eV": 1.57, "interface_energy_J_per_m2": 1.96, "rough_electron_barrier_at_the_opposite_face_eV": 1.42, "k_mesh": [6, 6, 1], "largest_force_eV_per_angstrom": 0.104, "relaxation_settled": true, "thickest_mixed_layer_angstrom": 0.0, "contact_atoms": 48, "contact_atoms_over_3.6_angstrom_from_the_semiconductors": 33, "structure_from_the_learned_potential": {"lattice_angstrom": [[0.0, 5.38, 0.0], [-4.659, -2.69, 0.0], [0.005, -1.795, 38.395]], "species": ["B", "B", "B", "B", "B", "B", "B", "B", "B", "B", "B", "B", "N", "N", "N", "Al", "Al", "Al", "N", "N", "N", "Al", "Al", "Al", "N", "N", "N", "Al", "Al", "Al", "N", "N", "N", "Al", "Al", "Al", "N", "N", "N", "Al", "Al", "Al", "N", "N", "N", "Al", "Al", "Al", "N", "N", "N", "Al", "Al", "Al", "N", "N", "N", "Al", "Al", "Al", "N", "N", "N", "Al", "Al", "Al", "B", "B", "B", "B", "B", "B", "B", "B", "B", "Y", "B", "B", "B", "B", "B", "B", "B", "B", "B", "B", "B", "B", "Y", "B", "B", "B", "B", "B", "B", "B", "B", "B", "B", "B", "B", "Y"], "cartesian_positions_angstrom": [[-1.036, 1.873, -14.484], [-4.064, -0.041, -14.482], [-4.208, -1.842, -14.482], [-3.011, 0.102, -13.093], [-1.688, 2.711, -13.096], [-4.605, 2.554, -13.093], [-1.496, 0.956, -12.937], [-3.183, -1.781, -12.938], [-4.625, 0.815, -12.934], [-3.726, -0.38, -11.672], [-0.915, 2.336, -11.673], [-0.015, 0.724, -11.672], [-3.154, -0.043, -10.285], [-1.493, 2.663, -10.285], [-0.009, 0.059, -10.285], [-3.105, 1.79, -9.755], [-1.552, -0.901, -9.734], [-4.658, -0.9, -9.51], [-3.106, 1.791, -7.843], [-1.553, -0.898, -7.829], [-0.0, 1.791, -7.685], [-4.658, 2.666, -7.166], [-1.573, 2.698, -7.166], [-3.088, 0.01, -7.166], [-3.096, 0.005, -5.28], [0.001, -0.013, -5.281], [-1.564, 2.694, -5.281], [-0.0, 1.792, -4.685], [-1.553, 4.482, -4.666], [-3.106, 1.792, -4.664], [0.0, 1.793, -2.781], [-1.553, 4.483, -2.781], [-3.106, 1.793, -2.781], [-3.106, 0.0, -2.193], [0.0, 0.0, -2.193], [-1.553, 2.69, -2.193], [-3.106, 0.0, -0.294], [0.0, 0.0, -0.294], [-1.553, 2.69, -0.294], [0.0, 1.793, 0.294], [-1.553, 4.483, 0.294], [-3.106, 1.793, 0.294], [0.0, 1.793, 2.193], [-1.553, 4.483, 2.193], [-3.106, 1.793, 2.193], [-3.106, 0.0, 2.781], [0.0, 0.0, 2.781], [-1.553, 2.69, 2.781], [-3.106, 0.0, 4.677], [0.0, 0.0, 4.681], [-1.553, 2.69, 4.679], [0.0, 1.796, 5.273], [-1.555, 4.483, 5.273], [-3.105, 1.792, 5.273], [-1.557, -0.896, 7.173], [-3.103, 1.792, 7.173], [-4.657, -0.891, 7.174], [-0.0, 0.002, 7.754], [-1.553, 2.692, 7.768], [-3.106, 0.002, 7.776], [-0.0, 0.002, 9.645], [-1.554, 2.692, 9.676], [-3.106, 0.002, 9.692], [-0.001, 1.778, 10.28], [-1.538, -0.885, 10.281], [-3.124, 1.805, 10.281], [-4.655, 0.918, 12.448], [-1.523, 0.903, 12.444], [-3.111, 3.578, 12.453], [-0.001, 1.845, 12.458], [-3.052, 1.783, 12.457], [-1.578, 4.459, 12.46], [-0.39, 0.961, 13.912], [-0.619, 4.551, 13.915], [-3.614, 2.556, 13.914], [-3.094, 0.0, 14.557], [-1.103, 3.635, 15.302], [-0.942, 1.838, 15.301], [-2.579, 2.597, 15.302], [-3.135, 1.769, 16.769], [-4.65, 0.891, 16.738], [-1.544, -0.852, 16.77], [-1.546, 0.899, 16.738], [-3.091, -1.794, 16.737], [-4.609, -0.921, 16.77], [-2.071, 1.788, 18.215], [-0.499, 2.679, 18.215], [-2.057, 3.596, 18.215], [-4.648, 2.686, 18.91], [-2.565, 0.896, 19.606], [-4.14, 0.009, 19.606], [-2.584, -0.912, 19.607], [0.004, 1.786, 21.068], [-1.509, 0.908, 21.057], [-3.093, 1.793, 21.072], [-3.095, 3.544, 21.062], [-0.023, 3.6, 21.06], [-1.539, 4.472, 21.072], [-3.576, -0.933, 22.518], [-2.055, 0.044, 22.517], [-3.662, 0.874, 22.519], [-1.544, 2.684, 23.264]]}, "structure_relaxed_in_r2scan": {"lattice_angstrom": [[0.0, 5.38, 0.0], [-4.659, -2.69, 0.0], [-0.018, -1.829, 38.462]], "species": ["B", "B", "B", "B", "B", "B", "B", "B", "B", "B", "B", "B", "N", "N", "N", "Al", "Al", "Al", "N", "N", "N", "Al", "Al", "Al", "N", "N", "N", "Al", "Al", "Al", "N", "N", "N", "Al", "Al", "Al", "N", "N", "N", "Al", "Al", "Al", "N", "N", "N", "Al", "Al", "Al", "N", "N", "N", "Al", "Al", "Al", "N", "N", "N", "Al", "Al", "Al", "N", "N", "N", "Al", "Al", "Al", "B", "B", "B", "B", "B", "B", "B", "B", "B", "Y", "B", "B", "B", "B", "B", "B", "B", "B", "B", "B", "B", "B", "Y", "B", "B", "B", "B", "B", "B", "B", "B", "B", "B", "B", "B", "Y"], "cartesian_positions_angstrom": [[-1.042, 1.899, -14.478], [-4.05, -0.037, -14.484], [-4.216, -1.842, -14.482], [-3.018, 0.114, -13.092], [-1.692, 2.722, -13.089], [-4.616, 2.563, -13.1], [-1.495, 0.979, -12.909], [-3.204, -1.777, -12.907], [-4.626, 0.81, -12.916], [-3.719, -0.387, -11.674], [-0.916, 2.348, -11.672], [-0.025, 0.726, -11.675], [-3.156, -0.048, -10.266], [-1.486, 2.668, -10.265], [-0.015, 0.067, -10.269], [-3.106, 1.792, -9.774], [-1.552, -0.897, -9.738], [-4.658, -0.898, -9.51], [-3.106, 1.792, -7.836], [-1.552, -0.897, -7.815], [0.0, 1.792, -7.677], [-4.656, 2.665, -7.168], [-1.574, 2.699, -7.168], [-3.086, 0.013, -7.168], [-3.096, 0.007, -5.278], [0.002, -0.012, -5.278], [-1.564, 2.694, -5.278], [0.0, 1.793, -4.686], [-1.553, 4.482, -4.667], [-3.106, 1.793, -4.664], [0.0, 1.793, -2.781], [-1.553, 4.483, -2.781], [-3.106, 1.793, -2.781], [-3.106, 0.0, -2.193], [0.0, 0.0, -2.193], [-1.553, 2.69, -2.193], [-3.106, 0.0, -0.294], [0.0, 0.0, -0.294], [-1.553, 2.69, -0.294], [0.0, 1.793, 0.294], [-1.553, 4.483, 0.294], [-3.106, 1.793, 0.294], [0.0, 1.793, 2.193], [-1.553, 4.483, 2.193], [-3.106, 1.793, 2.193], [-3.106, 0.0, 2.781], [0.0, 0.0, 2.781], [-1.553, 2.69, 2.781], [-3.1, 0.006, 4.669], [0.006, 0.006, 4.673], [-1.548, 2.695, 4.67], [0.006, 1.802, 5.274], [-1.549, 4.488, 5.274], [-3.098, 1.798, 5.275], [-1.547, -0.886, 7.163], [-3.092, 1.801, 7.166], [-4.647, -0.881, 7.163], [0.01, 0.012, 7.754], [-1.54, 2.702, 7.773], [-3.095, 0.011, 7.778], [0.013, 0.018, 9.628], [-1.537, 2.706, 9.665], [-3.092, 0.013, 9.68], [0.016, 1.789, 10.28], [-1.52, -0.868, 10.278], [-3.111, 1.818, 10.27], [-4.652, 0.917, 12.501], [-1.536, 0.891, 12.45], [-3.121, 3.558, 12.467], [0.013, 1.824, 12.502], [-3.059, 1.781, 12.457], [-1.571, 4.49, 12.487], [-0.466, 0.908, 13.947], [-0.593, 4.497, 13.977], [-3.631, 2.568, 13.939], [-3.106, -0.003, 14.592], [-1.089, 3.589, 15.351], [-1.011, 1.776, 15.336], [-2.614, 2.613, 15.333], [-3.142, 1.76, 16.807], [-4.66, 0.884, 16.801], [-1.567, -0.884, 16.815], [-1.564, 0.868, 16.792], [-3.119, -1.802, 16.774], [-4.639, -0.922, 16.788], [-2.085, 1.765, 18.261], [-0.52, 2.662, 18.26], [-2.091, 3.568, 18.26], [-4.675, 2.66, 18.947], [-2.588, 0.872, 19.649], [-4.168, -0.016, 19.649], [-2.604, -0.94, 19.647], [-0.027, 1.751, 21.106], [-1.544, 0.877, 21.106], [-3.134, 1.768, 21.1], [-3.132, 3.519, 21.1], [-0.055, 3.564, 21.117], [-1.567, 4.44, 21.119], [-3.609, -0.957, 22.567], [-2.074, 0.012, 22.573], [-3.676, 0.861, 22.57], [-1.573, 2.656, 23.226]]}}], "notes_on_the_results": {"notes": ["the search could add or remove atoms at the chemical potentials given, as if from a reservoir, and the interface energy includes what that gained; had the two crystals been their only source, with pure elements left over, the same cells would give 2.37 J/m², or less if those elements reacted in turn"]}, "run_times": ["structure search with the learned potential PET-MAD (102 atoms): 611 s on 16 vCPUs (AMD EPYC).", "r²SCAN relaxation in our DFT code (102 atoms): 92 s on 16 vCPUs (AMD EPYC).", "r²SCAN single point in our DFT code (102 atoms): 156 s on 16 vCPUs (AMD EPYC)."]}